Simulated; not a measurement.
{"material": "amorphous Ti₁O₁.₇₁N₀.₁₉ on Ge₇Sn", "family": "amorphous insulators on silicon, germanium and other cubic channels", "design": {"channel": "Ge7Sn", "host": "Ti", "guest": null, "share": 0.5, "nitrogen": 0.1}, "what": "one periodic stack of amorphous Ti₁O₁.₇₁N₀.₁₉ and Ge₇Sn(001), with two interfaces", "formula": "Sn12Ti46Ge76N10O93", "method": "A stack is periodic, with two abrupt interfaces on Ge₇Sn(001), and has no native oxide, interlayer, hydrogen or fixed charge. The insulator has just enough extra anions to take the electrons of the faces' cut bonds. The channel is an unstrained, ordered cell of eight atoms, and not a random alloy. The insulator was melted and quenched between the faces by the learned potential PET-MAD, with every mass set to 25 u, under restraints that keep the channel whole, its back bonds free of anions, the anions apart and the film unpolarised. Then r²SCAN relaxed it for up to about eight steps at one k-point, with the channel's inner planes held, and lined up the two sides by the potentials at their atoms. The insulator's edges are medians over 6 cells of the glass alone, which PET-MAD quenched and r²SCAN relaxed. They are from PBE0 with 1/ε∞ of exact exchange, in one snapshot of PET-MAD's zero-point and 300 K vibrations. The channel's edges are HSE06's at r²SCAN's lattice, with the valence edge raised as spin–orbit coupling raises r²SCAN's. The code is our DFT code, but for the channel's lattice and spin–orbit shift and the glass's ε∞, which are VASP's.", "check_against_measurements": {"summary": "This method failed its check, against internal photoemission from one group on 12 channels and photoemission from seven groups on silicon. Between channels, a change in the insulator's conduction edge over the channel's valence edge was 0.68 eV off (root mean square), where 0.5 was allowed and predicting no change gives 0.70. A change of insulator was 0.69 eV off for electrons, against 0.64, and 0.87 for holes, against 0.92. Without silica, both were about twice as far off as predicting no change. Against internal photoemission, the conduction edges of insulators other than silica lay 0.5 eV too low on silicon, on average, and 0.5 eV too high on germanium. Barriers for holes were 0.7 eV too high on average, and Al₂O₃'s and HfO₂'s on silicon 0.9 to 2.3 eV too high. Nine of the alloy channels weren't compared, SiGe among them. The channel's gap, which the barrier for electrons subtracts, is unchecked, as are the density, the permittivity and the bonds.", "properties": {}}, "caveats": ["The potential feels no long-range field, and it sets where the ions near the interface end up, and so the interface's dipole. Melting eight pairs again in r²SCAN moved their mean barriers by up to 0.7 eV, and the standard errors leave that out.", "A stack has a gap if r²SCAN gives it over 0.3 eV at its one k-point. The others are averaged in, and the mean is unsound if they are the majority.", "By our own rule, a cell is partly crystallised if its cations' strongest Bragg peak is over half a perfect crystal's. Glassy ones have 0.15 to 0.4 of it, and some lie between.", "The hybrid's gaps of these glasses can miss those of real films by about 2 eV either way. Silica's is 9.9 eV against a measured 8.9 (Afanas'ev and Stesmans, 2000)."], "caution": "Some of these results are doubtful; see the notes after them.", "this_stack": {"electron_barrier_ev": 1.718, "hole_barrier_ev": 2.174, "r2scan_gap_at_one_k_point_ev": 0.728}, "mean_of_all_stacks": {"electron_barrier_ev": 1.299, "hole_barrier_ev": 2.593, "percent_with_a_gap": 80.0}, "partly_crystallised": false, "strongest_bragg_peak_of_the_cations": 0.186, "mean_atom_of_the_channel_faces": {"bonds_to_insulator_anions": 2.0, "bonds_to_insulator_cations": 0.062, "bonds_along_the_face": 0.0, "share_with_under_four_bonds": 0.062}, "largest_force_left_ev_angstrom": 0.43, "quench_ps": 13.8, "structure_from_learned_potential": {"lattice_angstrom": [[11.592, 0.0, 0.0], [0.0, 11.592, 0.0], [0.0, 0.0, 32.168]], "sites_fractional": [["Ge", 0.9794, 0.9694, 0.4569], ["Ge", 0.2701, 0.2947, 0.4467], ["Ge", 0.0451, 0.5261, 0.4565], ["Ge", 0.2279, 0.7515, 0.4561], ["Ge", 0.5218, 0.009, 0.4538], ["Ge", 0.7128, 0.2312, 0.4559], ["Ge", 0.5054, 0.479, 0.4498], ["Ge", 0.7558, 0.7717, 0.4484], ["Ge", 0.134, 0.3991, 0.4025], ["Sn", 0.3679, 0.1192, 0.4097], ["Ge", 0.1149, 0.8741, 0.4073], ["Sn", 0.3847, 0.6394, 0.4116], ["Ge", 0.6225, 0.362, 0.403], ["Sn", 0.8842, 0.1373, 0.4142], ["Ge", 0.6281, 0.8841, 0.404], ["Sn", 0.8746, 0.6123, 0.4114], ["Ge", 0.009, 0.2615, 0.3628], ["Ge", 0.241, 0.9927, 0.3618], ["Ge", 0.9977, 0.7454, 0.3617], ["Ge", 0.261, 0.5121, 0.3593], ["Ge", 0.4951, 0.2449, 0.3597], ["Ge", 0.7566, 0.0083, 0.3621], ["Ge", 0.5077, 0.7594, 0.3607], ["Ge", 0.7457, 0.4913, 0.3614], ["Ge", 0.125, 0.125, 0.3168], ["Ge", 0.375, 0.375, 0.3168], ["Ge", 0.125, 0.625, 0.3168], ["Ge", 0.375, 0.875, 0.3168], ["Ge", 0.625, 0.125, 0.3168], ["Ge", 0.875, 0.375, 0.3168], ["Ge", 0.625, 0.625, 0.3168], ["Ge", 0.875, 0.875, 0.3168], ["Ge", 0.0041, 0.9959, 0.2732], ["Ge", 0.2459, 0.2541, 0.2732], ["Ge", 0.0041, 0.4959, 0.2732], ["Ge", 0.2459, 0.7541, 0.2732], ["Ge", 0.5041, 0.9959, 0.2732], ["Ge", 0.7459, 0.2541, 0.2732], ["Ge", 0.5041, 0.4959, 0.2732], ["Ge", 0.7459, 0.7541, 0.2732], ["Ge", 0.125, 0.375, 0.2267], ["Sn", 0.375, 0.125, 0.2267], ["Ge", 0.125, 0.875, 0.2267], ["Sn", 0.375, 0.625, 0.2267], ["Ge", 0.625, 0.375, 0.2267], ["Sn", 0.875, 0.125, 0.2267], ["Ge", 0.625, 0.875, 0.2267], ["Sn", 0.875, 0.625, 0.2267], ["Ge", 0.0041, 0.2541, 0.1802], ["Ge", 0.2459, 0.9959, 0.1802], ["Ge", 0.0041, 0.7541, 0.1802], ["Ge", 0.2459, 0.4959, 0.1802], ["Ge", 0.5041, 0.2541, 0.1802], ["Ge", 0.7459, 0.9959, 0.1802], ["Ge", 0.5041, 0.7541, 0.1802], ["Ge", 0.7459, 0.4959, 0.1802], ["Ge", 0.125, 0.125, 0.1366], ["Ge", 0.375, 0.375, 0.1366], ["Ge", 0.125, 0.625, 0.1366], ["Ge", 0.375, 0.875, 0.1366], ["Ge", 0.625, 0.125, 0.1366], ["Ge", 0.875, 0.375, 0.1366], ["Ge", 0.625, 0.625, 0.1366], ["Ge", 0.875, 0.875, 0.1366], ["Ge", 0.002, 0.9943, 0.0925], ["Ge", 0.2445, 0.2598, 0.0916], ["Ge", 0.9938, 0.5039, 0.0903], ["Ge", 0.2427, 0.7603, 0.0923], ["Ge", 0.5056, 0.9971, 0.0923], ["Ge", 0.7379, 0.2644, 0.0924], ["Ge", 0.499, 0.4992, 0.0916], ["Ge", 0.7511, 0.7557, 0.0905], ["Ge", 0.1224, 0.3877, 0.0457], ["Sn", 0.3832, 0.1355, 0.0457], ["Ge", 0.1152, 0.8708, 0.0445], ["Sn", 0.3766, 0.6384, 0.0451], ["Ge", 0.6205, 0.3867, 0.0428], ["Sn", 0.8685, 0.1307, 0.0489], ["Ge", 0.6399, 0.8915, 0.0451], ["Sn", 0.885, 0.6454, 0.0371], ["Ge", 0.022, 0.2373, 0.0035], ["Ge", 0.2273, 0.0203, 0.0019], ["Ge", 0.0266, 0.7598, 0.9801], ["Ge", 0.2199, 0.5357, 0.9993], ["Ge", 0.5138, 0.2555, 0.9879], ["Ge", 0.7166, 0.0545, 0.9932], ["Ge", 0.5262, 0.7608, 0.0017], ["Ge", 0.7132, 0.5429, 0.9928], ["N", 0.1196, 0.1957, 0.6204], ["Ti", 0.2206, 0.6466, 0.5334], ["O", 0.8514, 0.5664, 0.5477], ["Ti", 0.4446, 0.4759, 0.8449], ["Ti", 0.9126, 0.6916, 0.759], ["O", 0.3106, 0.0321, 0.5687], ["Ti", 0.3692, 0.5348, 0.6671], ["O", 0.8091, 0.8043, 0.7352], ["O", 0.0194, 0.6975, 0.8034], ["O", 0.2426, 0.9858, 0.6494], ["Ti", 0.2738, 0.9948, 0.83], ["Ti", 0.6498, 0.3847, 0.9122], ["O", 0.1771, 0.8579, 0.8382], ["O", 0.3414, 0.0784, 0.8791], ["Ti", 0.3977, 0.3983, 0.7537], ["O", 0.6493, 0.6836, 0.5841], ["Ti", 0.8422, 0.654, 0.6659], ["Ti", 0.5474, 0.7682, 0.6253], ["Ti", 0.9244, 0.9005, 0.7032], ["O", 0.699, 0.4492, 0.5827], ["O", 0.5818, 0.125, 0.6773], ["O", 0.0559, 0.2512, 0.7804], ["O", 0.3286, 0.5983, 0.7161], ["Ti", 0.2518, 0.7058, 0.8613], ["N", 0.4317, 0.8144, 0.6678], ["Ti", 0.0702, 0.7447, 0.6226], ["Ti", 0.9689, 0.1938, 0.5975], ["O", 0.5341, 0.3734, 0.9501], ["O", 0.4658, 0.3295, 0.8063], ["Ti", 0.3966, 0.9284, 0.9215], ["Ti", 0.7976, 0.449, 0.7844], ["O", 0.7442, 0.0734, 0.8578], ["O", 0.8882, 0.3946, 0.7434], ["Ti", 0.0516, 0.5372, 0.8274], ["O", 0.7453, 0.3045, 0.8194], ["O", 0.6838, 0.671, 0.6617], ["Ti", 0.0754, 0.253, 0.8385], ["O", 0.1787, 0.2609, 0.917], ["O", 0.5476, 0.9794, 0.8921], ["Ti", 0.0905, 0.3408, 0.5384], ["Ti", 0.5222, 0.9573, 0.6835], ["O", 0.5382, 0.127, 0.8166], ["O", 0.1275, 0.1355, 0.9859], ["Ti", 0.3285, 0.1213, 0.7454], ["Ti", 0.8784, 0.3575, 0.682], ["O", 0.2655, 0.8027, 0.7405], ["O", 0.9323, 0.0679, 0.7896], ["O", 0.1269, 0.6403, 0.978], ["O", 0.6209, 0.1153, 0.4709], ["O", 0.2526, 0.4693, 0.6407], ["O", 0.251, 0.3773, 0.7514], ["O", 0.1433, 0.1171, 0.8542], ["Ti", 0.4911, 0.2611, 0.6729], ["O", 0.4224, 0.5312, 0.7877], ["O", 0.3222, 0.5276, 0.5318], ["Ti", 0.1446, 0.807, 0.7833], ["O", 0.6954, 0.7244, 0.4949], ["O", 0.3674, 0.2414, 0.9675], ["N", 0.0366, 0.4173, 0.5875], ["O", 0.3178, 0.1473, 0.8031], ["O", 0.6112, 0.9012, 0.6365], ["Ti", 0.086, 0.3783, 0.7423], ["N", 0.618, 0.9453, 0.727], ["O", 0.0262, 0.9761, 0.5083], ["Ti", 0.6194, 0.2686, 0.788], ["O", 0.9078, 0.4816, 0.8276], ["O", 0.4681, 0.8537, 0.964], ["O", 0.1956, 0.1655, 0.7258], ["O", 0.4898, 0.5854, 0.6347], ["N", 0.4081, 0.924, 0.8168], ["O", 0.7402, 0.4802, 0.9434], ["O", 0.7984, 0.2285, 0.694], ["Ti", 0.6438, 0.5091, 0.6338], ["O", 0.3654, 0.3499, 0.8737], ["O", 0.998, 0.2197, 0.5415], ["O", 0.0206, 0.0286, 0.7085], ["O", 0.8602, 0.876, 0.4629], ["O", 0.2529, 0.6833, 0.8025], ["O", 0.1768, 0.9852, 0.7768], ["Ti", 0.1677, 0.1025, 0.915], ["O", 0.0764, 0.8707, 0.5893], ["O", 0.9298, 0.2195, 0.8599], ["O", 0.2238, 0.2886, 0.4992], ["O", 0.4648, 0.9493, 0.4994], ["O", 0.6479, 0.3932, 0.7576], ["O", 0.9327, 0.6188, 0.7104], ["Ti", 0.7176, 0.101, 0.7105], ["O", 0.5175, 0.7294, 0.7552], ["N", 0.2613, 0.9937, 0.9478], ["N", 0.8042, 0.4902, 0.6539], ["O", 0.1268, 0.3972, 0.8431], ["Ti", 0.7608, 0.6962, 0.5466], ["N", 0.5947, 0.1293, 0.9684], ["O", 0.5821, 0.4991, 0.4968], ["O", 0.0762, 0.5097, 0.7694], ["O", 0.7868, 0.0475, 0.9418], ["Ti", 0.3714, 0.682, 0.7605], ["O", 0.4323, 0.4121, 0.6959], ["O", 0.1262, 0.6246, 0.8714], ["O", 0.9428, 0.6248, 0.6192], ["O", 0.242, 0.3346, 0.5718], ["Ti", 0.2904, 0.8623, 0.6847], ["O", 0.7161, 0.1457, 0.7677], ["O", 0.9386, 0.8055, 0.6583], ["Ti", 0.3447, 0.3718, 0.5333], ["Ti", 0.9609, 0.9318, 0.5592], ["Ti", 0.8227, 0.1471, 0.8187], ["Ti", 0.8915, 0.1633, 0.9173], ["O", 0.7234, 0.3016, 0.5045], ["Ti", 0.4197, 0.2019, 0.8479], ["Ti", 0.2602, 0.1075, 0.6181], ["O", 0.015, 0.0657, 0.9174], ["O", 0.394, 0.3777, 0.4671], ["Ti", 0.8848, 0.482, 0.5963], ["O", 0.7831, 0.6054, 0.7761], ["O", 0.3304, 0.8134, 0.8958], ["Ti", 0.3093, 0.3401, 0.9289], ["O", 0.9432, 0.262, 0.9566], ["O", 0.3784, 0.9998, 0.7128], ["N", 0.0465, 0.3703, 0.6837], ["O", 0.3712, 0.5956, 0.8664], ["O", 0.0255, 0.4264, 0.4965], ["Ti", 0.6409, 0.113, 0.908], ["O", 0.9088, 0.0504, 0.5904], ["O", 0.5396, 0.2186, 0.8883], ["Ti", 0.629, 0.3929, 0.5354], ["O", 0.8096, 0.9974, 0.6877], ["O", 0.2767, 0.7929, 0.5108], ["O", 0.6138, 0.6542, 0.977], ["O", 0.5877, 0.4658, 0.8671], ["O", 0.5891, 0.3656, 0.6477], ["O", 0.1847, 0.7568, 0.6581], ["O", 0.2717, 0.4732, 0.9529], ["O", 0.744, 0.2537, 0.911], ["O", 0.3778, 0.2035, 0.6412], ["O", 0.8529, 0.8219, 0.5553], ["O", 0.6584, 0.8727, 0.8089], ["Ti", 0.0672, 0.087, 0.7562], ["Ti", 0.6518, 0.8166, 0.757], ["Ti", 0.3742, 0.9068, 0.5437], ["N", 0.1368, 0.6376, 0.4801], ["Ti", 0.5517, 0.9699, 0.8325], ["O", 0.0234, 0.824, 0.7437], ["O", 0.1447, 0.6551, 0.5792], ["O", 0.4452, 0.2325, 0.7333], ["Ti", 0.1339, 0.3634, 0.6317], ["O", 0.4915, 0.3277, 0.5477], ["O", 0.8756, 0.305, 0.6211], ["O", 0.4473, 0.8184, 0.5789]]}, "structure_after_r2scan": {"lattice_angstrom": [[11.592, 0.0, 0.0], [0.0, 11.592, 0.0], [0.0, 0.0, 32.168]], "sites_fractional": [["Ge", 0.9795, 0.9621, 0.4556], ["Ge", 0.2689, 0.2909, 0.4452], ["Ge", 0.0406, 0.5181, 0.456], ["Ge", 0.2203, 0.7417, 0.4546], ["Ge", 0.5223, 0.0048, 0.4528], ["Ge", 0.7087, 0.2277, 0.4553], ["Ge", 0.5012, 0.4765, 0.4495], ["Ge", 0.7557, 0.7758, 0.4477], ["Ge", 0.1337, 0.3969, 0.4022], ["Sn", 0.3669, 0.1152, 0.4098], ["Ge", 0.1119, 0.8681, 0.4059], ["Sn", 0.3855, 0.6402, 0.4121], ["Ge", 0.6204, 0.3608, 0.4032], ["Sn", 0.886, 0.1367, 0.4161], ["Ge", 0.6287, 0.8834, 0.4027], ["Sn", 0.8728, 0.6131, 0.4123], ["Ge", 0.0078, 0.2599, 0.3623], ["Ge", 0.2395, 0.9902, 0.3611], ["Ge", 0.9957, 0.7418, 0.3606], ["Ge", 0.2609, 0.5117, 0.3593], ["Ge", 0.4942, 0.244, 0.3594], ["Ge", 0.7579, 0.0094, 0.3619], ["Ge", 0.5075, 0.7591, 0.3597], ["Ge", 0.7453, 0.4906, 0.3613], ["Ge", 0.125, 0.125, 0.3168], ["Ge", 0.375, 0.375, 0.3168], ["Ge", 0.125, 0.625, 0.3168], ["Ge", 0.375, 0.875, 0.3168], ["Ge", 0.625, 0.125, 0.3168], ["Ge", 0.875, 0.375, 0.3168], ["Ge", 0.625, 0.625, 0.3168], ["Ge", 0.875, 0.875, 0.3168], ["Ge", 0.0041, 0.9959, 0.2732], ["Ge", 0.2459, 0.2541, 0.2732], ["Ge", 0.0041, 0.4959, 0.2732], ["Ge", 0.2459, 0.7541, 0.2732], ["Ge", 0.5041, 0.9959, 0.2732], ["Ge", 0.7459, 0.2541, 0.2732], ["Ge", 0.5041, 0.4959, 0.2732], ["Ge", 0.7459, 0.7541, 0.2732], ["Ge", 0.125, 0.375, 0.2267], ["Sn", 0.375, 0.125, 0.2267], ["Ge", 0.125, 0.875, 0.2267], ["Sn", 0.375, 0.625, 0.2267], ["Ge", 0.625, 0.375, 0.2267], ["Sn", 0.875, 0.125, 0.2267], ["Ge", 0.625, 0.875, 0.2267], ["Sn", 0.875, 0.625, 0.2267], ["Ge", 0.0041, 0.2541, 0.1802], ["Ge", 0.2459, 0.9959, 0.1802], ["Ge", 0.0041, 0.7541, 0.1802], ["Ge", 0.2459, 0.4959, 0.1802], ["Ge", 0.5041, 0.2541, 0.1802], ["Ge", 0.7459, 0.9959, 0.1802], ["Ge", 0.5041, 0.7541, 0.1802], ["Ge", 0.7459, 0.4959, 0.1802], ["Ge", 0.125, 0.125, 0.1366], ["Ge", 0.375, 0.375, 0.1366], ["Ge", 0.125, 0.625, 0.1366], ["Ge", 0.375, 0.875, 0.1366], ["Ge", 0.625, 0.125, 0.1366], ["Ge", 0.875, 0.375, 0.1366], ["Ge", 0.625, 0.625, 0.1366], ["Ge", 0.875, 0.875, 0.1366], ["Ge", 0.004, 0.9891, 0.0929], ["Ge", 0.242, 0.2561, 0.0919], ["Ge", 0.9978, 0.4964, 0.0894], ["Ge", 0.2457, 0.7538, 0.0928], ["Ge", 0.5064, 0.9991, 0.0905], ["Ge", 0.7465, 0.2573, 0.0945], ["Ge", 0.5003, 0.4955, 0.093], ["Ge", 0.7549, 0.7513, 0.0915], ["Ge", 0.1163, 0.3682, 0.0426], ["Sn", 0.3557, 0.1165, 0.0442], ["Ge", 0.1055, 0.8492, 0.0468], ["Sn", 0.3722, 0.6231, 0.045], ["Ge", 0.6327, 0.3833, 0.0487], ["Sn", 0.8685, 0.1208, 0.0492], ["Ge", 0.636, 0.8775, 0.047], ["Sn", 0.8903, 0.6403, 0.0382], ["Ge", 0.0089, 0.2148, 0.998], ["Ge", 0.2072, 0.9913, 0.0042], ["Ge", 0.0395, 0.7297, 0.9797], ["Ge", 0.2288, 0.5042, 0.9993], ["Ge", 0.547, 0.2554, 0.9965], ["Ge", 0.72, 0.029, 0.9989], ["Ge", 0.526, 0.742, 0.0053], ["Ge", 0.7208, 0.5318, 0.9979], ["N", 0.1251, 0.1705, 0.617], ["Ti", 0.2194, 0.6399, 0.5327], ["O", 0.8344, 0.5482, 0.5424], ["Ti", 0.4439, 0.4447, 0.846], ["Ti", 0.918, 0.6498, 0.7597], ["O", 0.3089, 0.0109, 0.5666], ["Ti", 0.3675, 0.5031, 0.6665], ["O", 0.8113, 0.7667, 0.7408], ["O", 0.0175, 0.6673, 0.806], ["O", 0.2433, 0.955, 0.6495], ["Ti", 0.2808, 0.9502, 0.8303], ["Ti", 0.6549, 0.3754, 0.915], ["O", 0.1823, 0.8187, 0.8395], ["O", 0.3172, 0.0227, 0.8815], ["Ti", 0.3885, 0.369, 0.7513], ["O", 0.6446, 0.6733, 0.5826], ["Ti", 0.8446, 0.6139, 0.665], ["Ti", 0.5299, 0.7374, 0.6199], ["Ti", 0.9215, 0.8622, 0.7061], ["O", 0.6933, 0.4294, 0.5836], ["O", 0.576, 0.0831, 0.6802], ["O", 0.0546, 0.2224, 0.7788], ["O", 0.3398, 0.5534, 0.7193], ["Ti", 0.2515, 0.6709, 0.8636], ["N", 0.4218, 0.7744, 0.6678], ["Ti", 0.0654, 0.7192, 0.6212], ["Ti", 0.9749, 0.1645, 0.5927], ["O", 0.5316, 0.3511, 0.9513], ["O", 0.4597, 0.2913, 0.8086], ["Ti", 0.3857, 0.8939, 0.924], ["Ti", 0.8046, 0.4053, 0.785], ["O", 0.7631, 0.0431, 0.8676], ["O", 0.8931, 0.3577, 0.743], ["Ti", 0.0608, 0.5061, 0.8262], ["O", 0.7474, 0.2689, 0.8207], ["O", 0.6878, 0.6195, 0.6643], ["Ti", 0.0628, 0.2463, 0.8366], ["O", 0.2306, 0.2149, 0.9323], ["O", 0.5451, 0.9479, 0.8978], ["Ti", 0.0822, 0.3244, 0.5347], ["Ti", 0.5202, 0.9168, 0.6845], ["O", 0.5445, 0.104, 0.8336], ["O", 0.1064, 0.1009, 0.9852], ["Ti", 0.3317, 0.0856, 0.7457], ["Ti", 0.8758, 0.3097, 0.6773], ["O", 0.2677, 0.7642, 0.7422], ["O", 0.9313, 0.0376, 0.7921], ["O", 0.1357, 0.6081, 0.9773], ["O", 0.6172, 0.1127, 0.4711], ["O", 0.2423, 0.4473, 0.6426], ["O", 0.2442, 0.3445, 0.7512], ["O", 0.1492, 0.1364, 0.8581], ["Ti", 0.4911, 0.2233, 0.6736], ["O", 0.4183, 0.4935, 0.7895], ["O", 0.3268, 0.5276, 0.5302], ["Ti", 0.1444, 0.7694, 0.7837], ["O", 0.6876, 0.7242, 0.4927], ["O", 0.393, 0.236, 0.9967], ["N", 0.0117, 0.3758, 0.5881], ["O", 0.3283, 0.1009, 0.8045], ["O", 0.6009, 0.8636, 0.6365], ["Ti", 0.073, 0.3518, 0.741], ["N", 0.6122, 0.9013, 0.7289], ["O", 0.0397, 0.9478, 0.5055], ["Ti", 0.6157, 0.2372, 0.7914], ["O", 0.9289, 0.4207, 0.8267], ["O", 0.4663, 0.8334, 0.9674], ["O", 0.1973, 0.1267, 0.7281], ["O", 0.491, 0.5497, 0.6339], ["N", 0.4189, 0.8839, 0.8214], ["O", 0.7462, 0.4586, 0.9498], ["O", 0.7786, 0.2004, 0.7022], ["Ti", 0.6462, 0.4697, 0.6374], ["O", 0.3674, 0.3257, 0.8769], ["O", 0.0014, 0.196, 0.5351], ["O", 0.0208, 0.9884, 0.7123], ["O", 0.8474, 0.8888, 0.4649], ["O", 0.2483, 0.643, 0.8037], ["O", 0.1718, 0.9472, 0.7799], ["Ti", 0.1737, 0.0741, 0.9163], ["O", 0.0785, 0.8458, 0.5892], ["O", 0.9228, 0.1897, 0.8605], ["O", 0.2199, 0.2823, 0.4977], ["O", 0.4699, 0.9382, 0.4987], ["O", 0.6486, 0.3591, 0.761], ["O", 0.9305, 0.5791, 0.7097], ["Ti", 0.7109, 0.0674, 0.715], ["O", 0.5206, 0.6921, 0.7619], ["N", 0.2553, 0.9629, 0.9517], ["N", 0.8139, 0.4482, 0.6497], ["O", 0.1448, 0.3768, 0.8418], ["Ti", 0.7516, 0.6829, 0.543], ["N", 0.5985, 0.1154, 0.9782], ["O", 0.5758, 0.4957, 0.4973], ["O", 0.0732, 0.4891, 0.7668], ["O", 0.7714, 0.0153, 0.9459], ["Ti", 0.3727, 0.6449, 0.7633], ["O", 0.4227, 0.3722, 0.6925], ["O", 0.1255, 0.5916, 0.8732], ["O", 0.9372, 0.6023, 0.6149], ["O", 0.2277, 0.3404, 0.5692], ["Ti", 0.2844, 0.8282, 0.6851], ["O", 0.698, 0.1022, 0.7736], ["O", 0.9341, 0.7719, 0.6598], ["Ti", 0.3373, 0.3702, 0.5317], ["Ti", 0.9687, 0.9028, 0.5548], ["Ti", 0.8196, 0.1111, 0.8218], ["Ti", 0.8841, 0.1076, 0.9124], ["O", 0.7162, 0.2965, 0.5046], ["Ti", 0.4079, 0.1736, 0.8511], ["Ti", 0.261, 0.0759, 0.6176], ["O", 0.0156, 0.0297, 0.9131], ["O", 0.3896, 0.3754, 0.4671], ["Ti", 0.8774, 0.4688, 0.5908], ["O", 0.7951, 0.562, 0.7804], ["O", 0.3202, 0.7713, 0.9028], ["Ti", 0.355, 0.3029, 0.9362], ["O", 0.9261, 0.2202, 0.9511], ["O", 0.3762, 0.9611, 0.7142], ["N", 0.0439, 0.3338, 0.6824], ["O", 0.3761, 0.5661, 0.8674], ["O", 0.0162, 0.4195, 0.4968], ["Ti", 0.6178, 0.0935, 0.9167], ["O", 0.9157, 0.0216, 0.584], ["O", 0.4784, 0.1674, 0.9068], ["Ti", 0.6204, 0.3864, 0.5346], ["O", 0.808, 0.9649, 0.6942], ["O", 0.2708, 0.7881, 0.5087], ["O", 0.6148, 0.6347, 0.9814], ["O", 0.5901, 0.4377, 0.8679], ["O", 0.5967, 0.3254, 0.6517], ["O", 0.1762, 0.7261, 0.6587], ["O", 0.2953, 0.4343, 0.956], ["O", 0.7061, 0.2295, 0.9084], ["O", 0.3783, 0.17, 0.6407], ["O", 0.86, 0.793, 0.553], ["O", 0.6653, 0.8469, 0.813], ["Ti", 0.0677, 0.0541, 0.7584], ["Ti", 0.6532, 0.7819, 0.7622], ["Ti", 0.3733, 0.8911, 0.5398], ["N", 0.1351, 0.6266, 0.4804], ["Ti", 0.5569, 0.9368, 0.8391], ["O", 0.0281, 0.7803, 0.7426], ["O", 0.1399, 0.6271, 0.578], ["O", 0.4442, 0.2011, 0.734], ["Ti", 0.1269, 0.3373, 0.6299], ["O", 0.4817, 0.3233, 0.5477], ["O", 0.8729, 0.2258, 0.629], ["O", 0.4324, 0.7926, 0.5766]]}, "definitions": "The barrier for holes is the channel's valence edge less the insulator's, and that for electrons is the insulator's conduction edge less the channel's. By our own rule, the glass's valence edge passes over one filled level for every 20 anions, which in oxides usually puts it 0.2 to 0.7 eV under the highest, and with nitrogen can put it further. Its conduction edge passes over up to as many empty levels that are spread over fewer than ten atoms.", "notes_on_the_results": {"caveats": ["The channel has next to no gap in this calculation, and any that the real one has would lower the barrier for electrons."]}, "run_times": ["r²SCAN and HSE06 on the channel's crystal in our DFT code (8 atoms): 55 s on 16 vCPUs (Intel Xeon).", "melt, quench and vibrations of the glass with PET-MAD, 6 runs (105 atoms): 2,280 to 2,873 s each on 4 vCPUs (AMD EPYC).", "r²SCAN relaxation of the glass in our DFT code, 6 runs (105 atoms): 161 to 489 s each on 16 vCPUs (AMD EPYC).", "levels of the glass in our DFT code, once with HSE06 and twice with dielectric-dependent PBE0, 6 runs (105 atoms): 326 to 529 s each on 16 vCPUs (AMD EPYC, Intel Xeon).", "melt and quench of the insulator on the channel with PET-MAD, 10 runs (237 atoms): 1,225 to 3,063 s each on 16 vCPUs (AMD EPYC).", "r²SCAN relaxation of the stack in our DFT code, 10 runs (237 atoms): 334 to 935 s each on 16 vCPUs (AMD EPYC, Intel Xeon)."]}